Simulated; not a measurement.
{"formula": "Cs2Te2", "space_group": "Pbam", "property": "Seebeck coefficient against doping and temperature", "of": {"carriers": "electrons"}, "method": {"name": "Boltzmann equation at a constant relaxation time, on r²SCAN's bands with spin–orbit coupling and without rVV10", "program": "Our DFT code and BoltzTraP2 26.3.1", "known_error": "In our only tests with gaps over 1 eV in r²SCAN, on three oxides and TiCoSb, whose gaps reach 2.2 eV, it fell short of all 14 measured coefficients, typically by a third. Our checks add no k-points between the lines that a note describes, so a value can occasionally be off by several times what they show, above all where many bands cross near an edge, as in a supercell."}, "notes": ["Each mass is that of one parabolic band with as many electrons and the same conductivity or Seebeck coefficient. Those are of the electrons alone, and count the undoped crystal's own among them.", "The values without an axis are for grains of all orientations side by side.", "While one sign of carrier conducts, the coefficient depends on how the relaxation time changes with energy, and not on its length. The second set of values has scattering in proportion to the density of states, which in doped crystals missed measurements by more, nearly always falling short, and sometimes had the wrong sign.", "The highest power factor is sought among the dopings of 10¹⁷ to 10²¹ per cm³ that give the coefficient the carriers' own sign, and leave the Fermi level within 0.5 eV of the gap.", "Doping only moves the Fermi level in the static crystal's bands, which is crude at 10²¹ per cm³. Phonon drag and polarons are left out, and whether the crystal can be so doped or so heated isn't calculated.", "The remaining notes are on the crystal's structure and ground state.", "The gap in r²SCAN+rVV10 is typically 20 to 30% too narrow, by our tests."], "caution": "Some of these results are doubtful; see the notes after them.", "values": {"net_doping_per_cm3": [1e+18, 1e+19, 1e+20, 1e+21], "seebeck_coefficient_microvolt_per_K": {"300 K": [-605, -408, -218, -70], "600 K": [-698, -500, -304, -127], "900 K": [-704, -546, -349, -159]}, "seebeck_coefficient_with_scattering_by_density_of_states_microvolt_per_K": {"300 K": [-540, -343, -158, -49], "600 K": [-642, -444, -250, -82], "900 K": [-622, -495, -299, -114]}, "seebeck_coefficient_by_axis_microvolt_per_K": {"a": {"300 K": [-580, -383, -193, -60], "600 K": [-673, -475, -280, -110], "900 K": [-702, -524, -328, -140]}, "b": {"300 K": [null, null, -250, -82], "600 K": [-728, -530, -333, null], "900 K": [-762, -573, -375, null]}, "c": {"300 K": [-603, -406, -217, -58], "600 K": [-680, -482, -285, -93], "900 K": [-570, -515, -318, -120]}}, "conductivity_over_relaxation_time_1e18_per_ohm_m_s": {"300 K": [0.019, 0.18, 1.8, 12], "600 K": [0.014, 0.14, 1.4, 11], "900 K": [0.012, 0.11, 1.1, 9.6]}, "conductivity_over_relaxation_time_by_axis_1e18_per_ohm_m_s": {"a": {"300 K": [0.025, 0.25, 2.2, 12], "600 K": [0.015, 0.15, 1.4, 10], "900 K": [0.011, 0.11, 1.1, 8.5]}, "b": {"300 K": [null, null, 1.8, 17], "600 K": [0.018, 0.18, 1.8, null], "900 K": [0.017, 0.16, 1.6, null]}, "c": {"300 K": [0.013, 0.13, 1.2, 8.4], "600 K": [0.0089, 0.089, 0.86, 6.4], "900 K": [0.0071, 0.064, 0.62, 4.8]}}, "undoped_seebeck_coefficient_microvolt_per_K": {"600 K": null, "900 K": null}, "undoped_seebeck_coefficient_with_scattering_by_density_of_states_microvolt_per_K": {"600 K": 591, "900 K": 296}, "undoped_seebeck_coefficient_by_axis_microvolt_per_K": {"a": {"600 K": -506, "900 K": -246}, "b": {"600 K": -726, "900 K": -630}, "c": {"600 K": 803, "900 K": 570}}, "undoped_conductivity_over_relaxation_time_1e18_per_ohm_m_s": {"600 K": 3.2e-05, "900 K": 0.0034}, "undoped_conductivity_over_relaxation_time_by_axis_1e18_per_ohm_m_s": {"a": {"600 K": 2.2e-05, "900 K": 0.0024}, "b": {"600 K": 2.3e-05, "900 K": 0.0028}, "c": {"600 K": 5.1e-05, "900 K": 0.005}}, "undoped_carriers_of_each_sign_per_cm3": {"600 K": 1000000000000000.0, "900 K": 1.4e+17}, "fermi_level_above_the_conduction_band_bottom_eV": {"300 K": [-0.12, -0.06, 0.01, 0.12], "600 K": [-0.3, -0.18, -0.06, 0.1], "900 K": [-0.5, -0.33, -0.15, 0.06]}, "conductivity_mass_in_electron_masses": {"300 K": [1.5, 1.5, 1.6, 2.3], "600 K": [2.0, 2.0, 2.1, 2.5], "900 K": [2.5, 2.5, 2.6, 2.9]}, "seebeck_mass_in_electron_masses": {"300 K": [2.4, 2.4, 2.4, 2.4], "600 K": [2.4, 2.4, 2.4, 2.4], "900 K": [2.3, 2.3, 2.3, 2.2]}, "highest_power_factor_over_relaxation_time_1e10_W_per_m_K2_s": {"300 K": 9.3, "600 K": 19, "900 K": 25}, "doping_at_that_power_factor_per_cm3": {"300 K": 2e+20, "600 K": 6e+20, "900 K": 8e+20}, "seebeck_coefficient_at_that_power_factor_microvolt_per_K": {"300 K": -159, "600 K": -164, "900 K": -180}, "gap_of_these_bands_eV": 1.27}, "structure": {"cell": {"a": 6.075, "b": 11.538, "c": 4.993}, "sites": [["Cs", "4g", 0.1645, 0.1379, 0], ["Te", "4h", 0.1374, 0.4024, 0.5]], "relaxed_in": "r²SCAN+rVV10", "starting_structure": "a calculated one from the Materials Project"}, "ground_state": {"method": "r²SCAN+rVV10", "program": "our DFT code", "energy_above_hull_meV_per_atom": 0, "magnetic_order": "none"}, "notes_on_the_results": {"notes": ["The undoped crystal's own electrons and holes change the coefficient by 10 μV/K or more up to 10¹⁸ per cm³ at 900 K, and the second set's often at heavier doping and lower temperature too. Those values hang on the gap, and on giving electrons and holes the same relaxation time. r²SCAN usually makes a gap too narrow. HSE06 gives these bands a gap of 1.74 eV.", "The bands have a gap of 1.27 eV, against a gap of 1.34 eV without spin–orbit coupling.", "Within 0.3 eV of their bottom, the conduction bands have minima at a point near k = (0.22, 0, 0) (2 valleys) and at the zone-boundary point k = (0.5, 0.5, 0.5) (one valley, 0.26 eV higher). Here k is in the reciprocal axes of the conventional cell. Valleys with a barrier of under 15 meV between them count as one. Where two bands cross, the interpolation can make the crossing look like a valley.", "The sums count the calculated bands' states within 1.2 eV of the band edges, with BoltzTraP2's limit on the Fermi function's argument (fd._FD_XMAX) set to 60. For the second set, our script finds the mean squared velocity at each energy in bins of 0.005 meV, on up to eight randomly shifted k-meshes.", "BoltzTraP2 interpolated the bands from 353 k-points that symmetry leaves distinct, and misses further points near the edges by about 1 meV. The crystal's lattice planes lie up to 11.5 Å apart, so each k-point near a band edge was put on a line of 12 across the zone, at right angles to those planes. As a check, the sums were repeated with lines of half as many, and with a Fourier series that is smoother from one line to the next, each time with other random shifts. That changes the given tables of Seebeck coefficients and conductivities by 5% or less, with a coefficient's size taken as at least 86 μV/K and at most 500. Any that it changes by over 5%, or doesn't give, is null, as is an axis's coefficient wherever its conductivity is. So is any mass or power factor that rests on one, or itself changes by over 10%, or whose best doping isn't settled.", "The undoped values hang on the gap, and the coefficient above all on the assumption that electrons and holes have the same relaxation time. At 600 K they hold only for a perfect crystal, since a real one's defects can outnumber so few carriers. At 300 K so few carriers cross the gap that they aren't given.", "The remaining notes are on the crystal's structure and ground state.", "Only estimates put some other structures of this formula higher, so one may still be lower. They rest on stored DFT results in our DFT code's r²SCAN and VASP's r²SCAN, shifted by a fit to the scale of our DFT code's r²SCAN+rVV10. Only the shift depends on structures that a learned potential relaxed."]}, "run_times": {"this_property": ["Our DFT code, r²SCAN single point, 2 runs (8 atoms): 5 s (24 k-points) and 7 s (120 k-points) on 4 vCPUs (AMD EPYC 9R45).", "Our DFT code, r²SCAN single point with band energies, 3 runs (8 atoms, 24 k-points): from 5 s (bands at 17 k-points) to 22 s (bands at 71 k-points) on 4 vCPUs, summing to 48 s.", "Our DFT code, r²SCAN+SOC single point with band energies, 3 runs (8 atoms, 24 k-points): from 10 s (bands at 30 k-points) to 26 s (bands at 100 k-points) on 16 vCPUs (AMD EPYC), summing to 49 s.", "Our DFT code, r²SCAN+SOC single point with band energies (8 atoms, 24 k-points, bands at 227 k-points): 2.5 min on 16 vCPUs (Intel Xeon).", "BoltzTraP2, band interpolation and Boltzmann transport, 3 runs (8 atoms, 6 bands): from 7 s (353 irreducible k-points) to 8 s (248 irreducible k-points) on 4 vCPUs (AMD EPYC), summing to 23 s.", "BoltzTraP2, band interpolation and search for valleys (8 atoms, 6 bands, 132 irreducible k-points): 2 s on 4 vCPUs (AMD EPYC).", "Together these used 58 vCPU-minutes."]}}